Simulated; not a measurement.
{"material": "amorphous SiO₂/largely crystalline HfO₂ with an oxide layer of 50% Gd and 50% Sm", "family": "dipole layers between amorphous silica and largely crystalline hafnia", "design": {"dopant": "Sm", "codopant": "Gd", "share": 50}, "added_cations_1e14_per_cm2": {"Gd": 3.63, "Sm": 3.63}, "method": "Learned potentials made this structure. NEP89 quenched the two films, and PET-MAD relaxed them, and then, with every mass set to 25 u, melted the middle of the stack at 5000 K, held it at 3200 K for 4.5 ps, cooled it to 1400 K in 9 ps and then to 100 K, and relaxed it. r²SCAN in VASP at 420 eV (PAW, Γ point, dipole correction) then relaxed it for up to 12 steps, towards 0.12 eV/Å. Atoms tagged 0 stayed where the potentials put them, and those tagged 2 moved as one body. A threshold shift is the vacuum step of a blank, which is the same stack with a layer of HfO₂, less this stack's. The learned potential is poor for open 4f shells, so it melted Y in place of Gd, and only the DFT relaxation tells the two apart. There Gd is trivalent, with its 4f electrons held in the core, so their levels are left out of the gap. The learned potential is poor for open 4f shells, so it melted Y in place of Sm, and only the DFT relaxation tells the two apart. There Sm is trivalent, with its 4f electrons held in the core, so their levels are left out of the gap. Our DFT code has no PAW file of Eu, Gd or Yb with 4f in the core, so VASP calculated these cells. The undoped ones are our DFT code's.", "check_against_measurements": "This method missed its check: for six elements, differences between mean shifts were 0.32 V off, where 0.25 was allowed and predicting no change gives 0.44. That supports a large change's direction, and not its size. The other quantities are unchecked. Measured with Gd alone, in other stacks: about −0.35 V from a cap of unknown dose, though +0.11 V without the gate's silicon overlayer (Caraveo-Frescas et al., Applied Physics Letters, 2012). No measured shift was compared for Sm.", "limits": "There is no silicon channel, gate metal or fixed charge, and the layer was put at the interface by hand. The potentials have no explicit long-range electrostatics. PET-MAD's energies favour large dipoles more than r²SCAN's do, so it probably exaggerates differences between layers. The slab's free faces can set its gap. The melt's height is fixed by an assumed volume for each oxide, which the added thickness mostly repeats.", "note": "This is one small glass. Its step scatters from glass to glass by 0.6 to 1.2 V, depending on the layer, so only the mean of many is a prediction. A state's shares are of its weight inside VASP's PAW spheres, and another division would give other shares.", "caution": "Some of these results are doubtful; see the notes after them.", "zero_of_the_shifts": "The blank only adds HfO₂ to HfO₂, which should shift nothing, yet its vacuum step lies 0.26 ± 0.05 V from that of the stack with no layer, for an unknown cause. So the zero of these shifts is unsure by about that much, and those from the blank were mostly more negative than the measured ones.", "threshold_shift_of_all_cells_V": {"mean": -0.564, "standard_error": 0.083, "cells": 127, "mean_from_the_stack_with_no_layer": -0.296}, "r2SCAN": {"vacuum_step_hafnia_less_silica_eV": -1.231, "slab_gap_eV": 3.919, "highest_filled_state_shares": {"O": 0.92, "Si": 0.0, "Hf": 0.01, "Gd": 0.05, "Sm": 0.01}, "lowest_empty_state_shares": {"O": 0.14, "Si": 0.0, "Hf": 0.86, "Gd": 0.0, "Sm": 0.0}, "threshold_shift_V": 0.176, "largest_force_left_eV_per_angstrom": 0.079, "dopants": {"Gd": {"effective_coordination_number": 5.22, "oxygen_bond_angstrom": 2.296, "share_of_its_oxygens_on_Si": 0.22, "share_of_its_oxygens_on_Hf": 0.78}, "Sm": {"effective_coordination_number": 4.68, "oxygen_bond_angstrom": 2.294, "share_of_its_oxygens_on_Si": 0.24, "share_of_its_oxygens_on_Hf": 0.76}}, "Si_O_Si_bridges": 45, "oxygens_on_one_Si": 6, "O_O_bonds": 0}, "structure_from_the_learned_potentials": {"cell_angstrom": [10.5, 10.5, 30.0], "elements": "O Si O O O Si Si Si Si O O Si O O Si O O Si O O O Si O O O O O Si Si Si O O O O O Si O Si O Si O O O Si Si O O O Si Si O O Si O Si O O O O O O Si O O Si O O O O O O Si Hf O O Hf O Hf O Hf O O Hf O Hf O O O O O Hf Hf Hf O O Hf O O O Hf O Hf O Hf O O O O Hf Hf Hf Hf O Hf O O O Hf O O O O O Hf O Hf O O O O Hf O O O O Hf O O O O O Hf O O Gd Sm O O O O O O O O O Gd O Gd O Sm Gd Sm O Sm", "tags": "00010110100001111010110111100011010001011100000110011110100001100101011122221121112222111111222122112222111122111222211221212211111221112122221111111111111111111111", "positions_angstrom": [[9.705, 2.914, 5.567], [5.353, 4.503, 6.977], [2.316, 9.972, 6.091], [5.952, 3.832, 10.968], [0.91, 6.389, 7.907], [9.406, 6.785, 12.006], [6.026, 0.218, 11.69], [0.956, 6.766, 6.308], [1.514, 8.332, 11.543], [6.154, 0.969, 8.173], [7.594, 1.298, 6.005], [10.492, 2.656, 8.717], [0.578, 3.699, 7.621], [7.716, 8.907, 10.176], [4.787, 2.66, 11.172], [2.28, 4.839, 9.744], [1.443, 9.803, 10.783], [9.18, 1.547, 6.343], [5.188, 10.095, 10.43], [6.654, 5.392, 6.598], [1.235, 4.434, 12.039], [3.333, 8.751, 14.158], [1.204, 1.643, 9.095], [3.649, 10.288, 14.424], [8.04, 7.39, 12.716], [5.274, 1.54, 12.249], [9.417, 5.19, 12.339], [7.882, 5.614, 7.603], [3.874, 9.891, 6.628], [2.011, 6.292, 9.093], [0.203, 7.69, 12.337], [6.523, 6.33, 10.331], [5.508, 2.968, 6.46], [3.619, 5.837, 11.845], [10.183, 0.298, 5.994], [0.75, 9.684, 6.557], [4.953, 0.424, 5.925], [7.777, 7.339, 9.83], [9.308, 1.839, 7.942], [2.67, 4.673, 11.341], [9.719, 0.228, 9.993], [4.449, 5.306, 14.848], [0.666, 5.363, 5.485], [6.073, 1.426, 6.607], [3.725, 6.947, 6.79], [9.153, 5.271, 6.759], [5.13, 4.514, 8.598], [3.433, 3.284, 11.694], [10.271, 3.827, 11.709], [10.303, 4.247, 6.3], [4.221, 5.457, 6.333], [10.068, 3.415, 10.131], [0.765, 0.09, 9.53], [8.963, 9.777, 12.366], [6.306, 4.782, 9.703], [3.804, 10.355, 8.192], [9.774, 2.768, 12.781], [2.442, 7.147, 5.854], [4.506, 8.368, 6.553], [0.769, 9.697, 8.19], [0.193, 8.203, 6.091], [7.876, 8.962, 13.282], [6.419, 9.597, 12.79], [7.91, 7.113, 8.254], [4.909, 0.551, 9.142], [1.702, 7.298, 10.321], [7.689, 4.542, 8.825], [4.439, 1.964, 9.76], [3.37, 6.848, 8.387], [4.728, 7.885, 14.218], [9.181, 6.804, 10.41], [8.517, 10.189, 10.855], [0.886, 6.586, 24.077], [0.878, 2.583, 22.509], [0.886, 5.109, 22.693], [4.384, 1.332, 24.089], [2.839, 1.452, 20.303], [2.491, 10.468, 19.03], [2.636, 5.435, 24.509], [0.984, 2.604, 20.381], [2.591, 3.91, 20.867], [9.358, 10.208, 17.121], [6.134, 3.995, 22.983], [6.136, 0.183, 24.515], [0.883, 1.328, 24.088], [7.882, 10.362, 22.695], [1.02, 3.739, 18.704], [0.769, 6.263, 19.03], [8.679, 5.949, 19.544], [4.33, 9.64, 19.092], [5.956, 4.244, 15.575], [4.44, 2.764, 20.338], [7.885, 6.584, 24.079], [4.381, 7.832, 22.501], [0.884, 10.364, 22.687], [9.711, 4.849, 18.142], [2.633, 2.625, 24.463], [7.88, 2.585, 22.503], [5.846, 1.426, 19.954], [9.639, 9.938, 19.001], [6.137, 7.875, 24.457], [7.884, 1.333, 24.087], [4.385, 10.36, 22.7], [2.634, 3.993, 22.987], [9.634, 3.37, 20.843], [5.768, 8.85, 17.037], [3.585, 7.07, 18.503], [6.933, 4.892, 13.947], [6.134, 9.246, 22.985], [9.634, 9.249, 22.973], [6.308, 10.144, 18.886], [2.632, 5.312, 19.135], [2.352, 5.411, 17.001], [4.385, 6.579, 24.084], [2.628, 7.878, 24.454], [9.627, 2.629, 24.465], [7.88, 7.834, 22.494], [1.062, 7.72, 20.43], [2.726, 6.556, 20.776], [9.636, 5.44, 24.507], [4.384, 5.108, 22.694], [8.229, 3.396, 18.534], [9.635, 7.88, 24.444], [4.364, 7.861, 20.299], [4.381, 2.581, 22.504], [2.633, 9.246, 22.979], [5.864, 6.579, 20.155], [2.912, 0.968, 17.357], [9.64, 6.457, 16.827], [6.166, 9.052, 20.837], [7.639, 7.342, 20.404], [9.636, 0.185, 24.505], [6.135, 5.433, 24.507], [9.714, 8.692, 20.766], [2.512, 9.123, 20.822], [7.72, 2.608, 20.298], [2.63, 0.183, 24.508], [7.865, 8.648, 18.813], [7.884, 5.112, 22.692], [0.887, 7.834, 22.49], [6.131, 2.626, 24.458], [9.633, 3.997, 22.988], [8.236, 0.756, 19.56], [3.916, 3.747, 18.624], [2.688, 3.2, 16.834], [8.898, 3.943, 14.367], [7.415, 2.746, 15.385], [9.851, 3.628, 16.399], [1.046, 8.901, 18.64], [6.152, 3.795, 20.88], [7.384, 0.821, 11.009], [2.512, 8.105, 15.46], [8.034, 8.909, 14.837], [6.427, 5.93, 16.631], [6.497, 0.906, 17.375], [5.336, 6.166, 13.042], [0.527, 0.885, 19.426], [4.455, 7.012, 16.39], [4.533, 2.752, 15.882], [8.466, 1.785, 16.982], [7.727, 7.839, 16.667], [1.155, 7.286, 16.956], [2.604, 8.496, 12.708], [4.754, 0.569, 16.059]]}, "structure_after_r2SCAN": {"cell_angstrom": [10.5, 10.5, 30.0], "elements": "O Si O O O Si Si Si Si O O Si O O Si O O Si O O O Si O O O O O Si Si Si O O O O O Si O Si O Si O O O Si Si O O O Si Si O O Si O Si O O O O O O Si O O Si O O O O O O Si Hf O O Hf O Hf O Hf O O Hf O Hf O O O O O Hf Hf Hf O O Hf O O O Hf O Hf O Hf O O O O Hf Hf Hf Hf O Hf O O O Hf O O O O O Hf O Hf O O O O Hf O O O O Hf O O O O O Hf O O Gd Sm O O O O O O O O O Gd O Gd O Sm Gd Sm O Sm", "tags": "00010110100001111010110111100011010001011100000110011110100001100101011122221121112222111111222122112222111122111222211221212211111221112122221111111111111111111111", "positions_angstrom": [[9.705, 2.914, 5.567], [5.353, 4.503, 6.977], [2.316, 9.972, 6.091], [5.929, 3.832, 10.968], [0.91, 6.389, 7.907], [9.388, 6.78, 11.987], [5.996, 0.223, 11.691], [0.956, 6.766, 6.308], [1.482, 8.309, 11.516], [6.154, 0.969, 8.173], [7.594, 1.298, 6.005], [10.492, 2.656, 8.717], [0.578, 3.699, 7.621], [7.68, 8.92, 10.173], [4.762, 2.664, 11.178], [2.259, 4.821, 9.708], [1.423, 9.791, 10.785], [9.18, 1.547, 6.343], [5.168, 10.095, 10.43], [6.654, 5.392, 6.598], [1.227, 4.495, 12.02], [3.3, 8.633, 14.08], [1.204, 1.643, 9.095], [3.528, 10.192, 14.279], [8.011, 7.367, 12.703], [5.254, 1.547, 12.26], [9.392, 5.187, 12.284], [7.882, 5.614, 7.603], [3.874, 9.891, 6.628], [2.011, 6.292, 9.093], [0.179, 7.683, 12.35], [6.522, 6.327, 10.323], [5.508, 2.968, 6.46], [3.649, 5.83, 11.719], [10.183, 0.298, 5.994], [0.75, 9.684, 6.557], [4.953, 0.424, 5.925], [7.762, 7.355, 9.821], [9.308, 1.839, 7.942], [2.662, 4.67, 11.301], [9.703, 0.215, 9.997], [4.396, 5.189, 14.667], [0.666, 5.363, 5.485], [6.073, 1.426, 6.607], [3.725, 6.947, 6.79], [9.153, 5.271, 6.759], [5.13, 4.514, 8.598], [3.394, 3.272, 11.687], [10.275, 3.833, 11.71], [10.303, 4.247, 6.3], [4.221, 5.457, 6.333], [10.069, 3.41, 10.131], [0.754, 0.09, 9.533], [8.918, 9.76, 12.374], [6.303, 4.776, 9.703], [3.804, 10.355, 8.192], [9.839, 2.779, 12.813], [2.442, 7.147, 5.854], [4.506, 8.368, 6.553], [0.769, 9.697, 8.19], [0.193, 8.203, 6.091], [7.817, 8.936, 13.269], [6.373, 9.576, 12.765], [7.91, 7.113, 8.254], [4.909, 0.551, 9.142], [1.631, 7.282, 10.295], [7.689, 4.542, 8.825], [4.438, 1.961, 9.764], [3.37, 6.848, 8.387], [4.718, 7.816, 14.194], [9.177, 6.846, 10.396], [8.493, 10.192, 10.859], [0.777, 6.319, 23.953], [0.769, 2.316, 22.385], [0.777, 4.842, 22.569], [4.275, 1.065, 23.966], [2.729, 1.23, 20.197], [2.364, 10.245, 18.952], [2.527, 5.168, 24.385], [0.894, 2.357, 20.294], [2.486, 3.67, 20.772], [9.361, 9.624, 17.07], [6.024, 3.728, 22.859], [6.027, -0.084, 24.392], [0.773, 1.062, 23.965], [7.773, 10.095, 22.571], [0.953, 3.522, 18.655], [0.635, 6.025, 18.919], [8.554, 5.738, 19.375], [4.198, 9.444, 18.995], [5.843, 4.073, 15.431], [4.329, 2.538, 20.198], [7.775, 6.318, 23.956], [4.272, 7.565, 22.378], [0.775, 10.097, 22.564], [9.651, 4.571, 18.096], [2.524, 2.358, 24.34], [7.77, 2.318, 22.38], [5.736, 1.225, 19.73], [9.536, 9.644, 18.986], [6.028, 7.608, 24.333], [7.774, 1.066, 23.964], [4.276, 10.093, 22.577], [2.525, 3.726, 22.864], [9.53, 3.142, 20.723], [5.695, 8.53, 17.095], [3.467, 6.846, 18.436], [6.895, 4.76, 13.87], [6.025, 8.98, 22.861], [9.524, 8.982, 22.85], [6.192, 9.87, 18.771], [2.528, 5.08, 19.027], [2.232, 5.241, 16.886], [4.276, 6.312, 23.96], [2.519, 7.611, 24.331], [9.517, 2.362, 24.342], [7.771, 7.568, 22.371], [0.981, 7.457, 20.337], [2.616, 6.304, 20.675], [9.526, 5.173, 24.383], [4.274, 4.842, 22.57], [8.204, 3.121, 18.41], [9.525, 7.613, 24.321], [4.249, 7.634, 20.189], [4.272, 2.314, 22.38], [2.524, 8.979, 22.856], [5.738, 6.338, 20.079], [2.708, 0.774, 17.292], [9.493, 5.981, 16.586], [6.045, 8.805, 20.722], [7.507, 7.078, 20.31], [9.526, -0.082, 24.381], [6.025, 5.166, 24.384], [9.62, 8.423, 20.682], [2.417, 8.87, 20.734], [7.617, 2.361, 20.16], [2.52, -0.084, 24.384], [7.763, 8.404, 18.781], [7.774, 4.845, 22.568], [0.777, 7.567, 22.367], [6.022, 2.359, 24.335], [9.523, 3.73, 22.864], [8.146, 0.521, 19.408], [3.759, 3.521, 18.524], [2.31, 3.007, 16.672], [8.963, 3.989, 14.478], [7.411, 2.679, 15.409], [10.107, 3.237, 16.39], [0.958, 8.665, 18.616], [6.052, 3.524, 20.766], [7.361, 0.827, 11.023], [2.444, 7.972, 15.342], [7.918, 8.876, 14.827], [6.316, 5.679, 16.54], [6.51, 0.552, 17.212], [5.388, 6.131, 12.942], [0.395, 0.65, 19.342], [4.344, 6.794, 16.319], [4.338, 2.67, 15.804], [8.529, 1.423, 16.847], [7.661, 7.634, 16.62], [0.96, 7.147, 16.798], [2.632, 8.358, 12.616], [4.606, 0.489, 15.985]]}, "notes_on_the_results": {"known_limit": "Where our DFT code holds a lanthanide's 4f shell in the core, it uses pslibrary's PAW files with an added f projector. That projector was set by agreement with VASP, so a repeat in VASP isn't wholly independent. "}, "run_times": ["melt and quench of 2 cells with the learned potential PET-MAD, 64 runs (164 atoms): 3,923 to 6,856 s each on 4 vCPUs (AMD EPYC).", "r²SCAN relaxation in VASP, 127 runs (164 atoms): 1,276 to 7,498 s each on 16 vCPUs (AMD EPYC, Intel Xeon).", "HSE06 single point in VASP, 4 runs (164 atoms): 1,474 to 2,266 s each on 16 vCPUs (AMD EPYC)."]}